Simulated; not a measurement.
{"film": "amorphous Nb₂O₅", "guest": "Co", "charge": "0", "method": "Plane-wave PAW DFT in our DFT code, at Γ, in fixed periodic cells with one added atom of the guest. Many starts were proposed by a learned potential, and r²SCAN found every structure here, with a cutoff of 330 eV, coarse grids and a held total spin. Energies are single points at those structures, with a free spin and the program's search for lower electronic states, in r²SCAN, r²SCAN+rVV10 and PBEsol at 570 eV, and in HSE06 and DD-PBE0 at 510 eV. (The cutoffs are smooth, and the program's warnings quote their upper ends, 10% higher.) Another method may prefer another site, spin or path than r²SCAN's. DD-PBE0 is PBE0 with 1/ε∞ of exact exchange, here 0.21. A full shell with a wide gap was tested for a magnetic state only in r²SCAN. There is no spin–orbit coupling, and no thermal or zero-point term. A cell's highest filled and lowest empty Kohn–Sham levels are given where they lie at the guest, shifted for its images, which can put them outside the gap.", "cells": "The film is modelled by 6 periodic cells, with no surface, which were chosen from 8 for a low energy and a wide gap. First the learned potential PET-MAD-S 1.6 quenched them from the melt at a median rate of about 60 K/ps, with springs to keep hot anions from pairing. r²SCAN, in an earlier build of our DFT code, then aged each by keeping whichever of over 100 local disturbances lowered it, and r²SCAN+rVV10 relaxed it to zero stress. This record uses 2 of them.", "check_against_measurements": "This film and charge haven't been checked. In the method's main check, which it missed, singly charged ions' barriers in SiO₂ and As₂Se₃ were about a quarter too low. Six looser comparisons were from 56% too low to 31% too high, and four disputed or doubtful measurements were missed by factors of 2 to 9.", "known_errors": "Cells' barriers scatter by a median 21% of their mean. A missed chain leaves a barrier too high, and a missed site too low. Searched twice as hard from another seed, 11 barriers under 2.8 eV moved by a mean of 7% (37% at worst). Higher ones are usually too high: 11 moved by a mean of 12% (39% at worst), mostly downwards. The RPA, at r²SCAN's structures, differed from 113 full shells' barriers by a mean of 4%, and VASP's r²SCAN from 14 barriers by 1%. In cells four times as large, 9 barriers at charge +1 moved by a mean of 1.4%, and 3 other saddles weren't found again. Real films have rarer and deeper traps, and other defects, than a few small cells do.", "film_alone": {"atoms_in_a_cell": {"Nb": 30, "O": 75}, "density_g_per_cm3": 4.68, "r²SCAN_permittivity_at_Γ_as_a_median_of_three_cells": {"static": 28.26, "optical": 4.8}, "gap_at_Γ_eV": {"r²SCAN": 3.12, "r²SCAN+rVV10": 3.12, "PBEsol": 2.72, "HSE06": 4.12, "DD-PBE0": 4.53}}, "definitions": "A cell's barrier is the highest top on the lowest chain of hops found that takes the guest from its lowest site to a site at least 10 Å away, and counts from the lowest site. The search, in r²SCAN, pulled the guest from the low sites in many directions, ran elastic bands between some of them, converged the saddles that mattered, and relaxed to both sides of each. The other methods were run only at the first site and r²SCAN's one or two highest tops, so they can miss their own highest. It's that atom's own barrier, with no field and no other defect. The charge is the whole cell's, and the barrier has no correction for its images. The film's strain energy is that of its atoms as they stand, with the guest taken away, over the untouched film. Its lasting change compares the last site with the first, each emptied and relaxed. Two of the film's atoms count as bonded up to 0.33 Å over their covalent radii's sum, unless both are Si, Ge, B or P and they share two or more N, O or C neighbours. A bond is listed as broken or made only if their distance also changes by over 0.5 Å, and a metal's contacts with metals, Si or Ge aren't listed.", "this_charge's_mean_energy_over_the_stablest_at_mid-gap_eV": {"r²SCAN": 2.6, "HSE06": 3.68}, "methods_spread_percent_of_r²SCAN's": 53, "methods_agree_on_the_cells'_order": true, "rates": {"about": "log₁₀ of the rate a second of such a move, from each method's mean barrier, with an assumed prefactor of 10¹³ a second, no field, and the film and the charge unchanged. An error of 0.2 eV is 1.5 powers of ten at 400 °C.", "100 °C": {"r²SCAN": -0.6, "r²SCAN+rVV10": -0.8, "PBEsol": -5.8, "HSE06": 1.5, "DD-PBE0": 1.1, "r²SCAN's_slowest_and_fastest_cells": [-2.6, 1.4]}, "400 °C": {"r²SCAN": 5.4, "r²SCAN+rVV10": 5.4, "PBEsol": 2.6, "HSE06": 6.6, "DD-PBE0": 6.4, "r²SCAN's_slowest_and_fastest_cells": [4.4, 6.5]}}, "by_cell": {"cell 1": {"search": "8 paths that a learned potential proposed, 325 pulls and 16 bands met 123 sites and 39 converged saddles, in 9,950 force calls, of which the last 3,716 gained little or nothing.", "r²SCAN": {"first_site": {"film's_bonds_changed": "none", "neighbours_Å": "O 2.01, O 2.03, O 2.05, O 2.12, O 2.29", "guest's_Bader_charge_e": 1.07, "cell's_moment_μB": 1.0, "guest's_Hirshfeld_moment_μB": 2.02, "film's_strain_energy_eV": 0.87, "atoms_within_3.6_Å_of_the_guest_xyz": "O 0.85 1.00 1.52; O 1.48 -1.38 0.18; O -0.70 -0.61 -1.83; O -1.12 -1.06 1.46; O -1.89 1.26 -0.31; Nb 0.82 -1.98 -1.51; O 1.96 1.92 -0.48; Nb -0.18 0.18 2.83; Nb -1.84 0.82 -2.28; O -1.78 1.35 2.35; O -0.33 2.31 -2.30; Nb -1.87 -2.64 0.81; O -2.90 -1.70 -0.51; O -0.67 -3.29 -0.61; O 1.90 -1.05 -2.65; O 1.04 -1.40 3.12"}, "highest_top": {"distance_from_the_lowest_site_Å": 5.2, "film's_bonds_changed_since_then": "none", "neighbours_Å": "O 2.00, O 2.01, O 2.05", "guest's_Bader_charge_e": 1.01, "cell's_moment_μB": 3.0, "guest's_Hirshfeld_moment_μB": 2.07, "film's_strain_energy_eV": 0.99, "atoms_within_3.6_Å_of_the_guest_xyz": "O 1.97 0.06 0.34; O -1.91 0.64 -0.02; O 0.35 1.75 -1.00; O 1.45 -1.62 -1.47; O -1.36 -2.39 -0.96; Nb 2.18 -2.00 0.19; Nb 2.04 2.11 -0.46; O -1.77 -0.02 -2.54; O -2.25 -1.70 1.30; O 0.60 -2.82 1.18; O 1.55 2.07 1.79; Nb -1.82 1.89 -1.77; O -0.17 -0.81 3.14; Nb -3.22 -0.08 1.18; O 2.30 -1.41 2.27; Nb 2.76 0.50 2.19"}, "hops": [{"top_eV": 0.86, "neighbours_at_the_top_Å": "O 2.00, O 2.01, O 2.05", "next_site_eV": 0.33, "neighbours_there_Å": "O 2.08, O 2.08, O 2.08, O 2.10, O 2.30", "guest_moves_Å": 5.8, "film's_largest_move_Å": 0.4, "lesser_sites_passed": 6}, {"top_eV": 0.65, "top_is": "the highest point of a pull or a band, as no saddle converged", "neighbours_at_the_top_Å": "O 1.91, O 1.95, O 2.06", "next_site_eV": 0.2, "neighbours_there_Å": "O 2.01, O 2.19, O 2.20, O 2.20, O 2.26, O 2.31", "guest_moves_Å": 1.8, "film's_largest_move_Å": 0.4}, {"top_eV": 0.59, "neighbours_at_the_top_Å": "O 1.95, O 2.00, O 2.02, O 2.42, O 2.50", "next_site_eV": 0.24, "neighbours_there_Å": "O 2.02, O 2.11, O 2.13, O 2.16, O 2.19", "guest_moves_Å": 3.1, "film's_largest_move_Å": 0.4, "lesser_sites_passed": 1}, {"top_eV": 0.8, "neighbours_at_the_top_Å": "O 1.89, O 1.98, O 2.06", "next_site_eV": 0.28, "neighbours_there_Å": "O 1.94, O 2.02, O 2.03, O 2.05", "guest_moves_Å": 2.8, "film's_largest_move_Å": 0.6, "lesser_sites_passed": 4}, {"top_eV": 0.86, "neighbours_at_the_top_Å": "O 1.98, O 2.03, O 2.14, O 2.21", "next_site_eV": 0.5, "neighbours_there_Å": "O 1.93, O 1.96, O 1.99", "guest_moves_Å": 3.2, "film's_largest_move_Å": 0.2, "lesser_sites_passed": 1}, {"top_eV": 0.85, "neighbours_at_the_top_Å": "O 1.86, O 1.92, O 2.06", "next_site_eV": 0.3, "neighbours_there_Å": "O 1.91, O 2.02, O 2.02, O 2.10", "guest_moves_Å": 3.2, "film's_largest_move_Å": 0.8}], "film's_bonds_changed_at_the_end": {"broken": {"Nb–O": 1}}, "lasting_change_in_the_film_eV": 0.0}}, "cell 2": {"search": "447 pulls and 21 bands met 162 sites and 49 converged saddles, in 12,441 force calls, of which the last 3,859 gained little or nothing.", "r²SCAN": {"lowest_site": {"film's_bonds_changed": {"made": {"Nb–O": 1}}, "neighbours_Å": "O 1.94, O 1.96, O 2.05, O 2.10, O 2.26, Nb 2.50, Nb 2.55", "guest's_Bader_charge_e": 0.79, "cell's_moment_μB": 1.0, "guest's_Hirshfeld_moment_μB": 1.47, "highest_filled_level": {"over_the_film's_valence_edge_eV": 2.25, "share_on_the_guest": 0.69}, "film's_strain_energy_eV": 1.44, "atoms_within_3.6_Å_of_the_guest_xyz": "O -1.89 -0.05 0.41; O -0.24 1.82 -0.67; O 2.00 -0.02 -0.45; O -0.16 -0.59 -2.01; O 1.09 0.31 1.96; Nb -1.25 -1.73 1.31; Nb 1.21 -1.88 -1.24; Nb -0.37 1.19 -2.72; O 1.17 -2.85 0.64; Nb 2.95 0.71 1.41; O -0.24 -1.82 2.86; O 1.69 1.19 -2.77; O -1.72 0.50 2.96"}, "highest_top": {"distance_from_the_lowest_site_Å": 2.3, "film's_bonds_changed_since_then": {"made": {"Nb–O": 1}}, "neighbours_Å": "O 1.86, O 1.89, O 2.02", "guest's_Bader_charge_e": 0.95, "cell's_moment_μB": 1.0, "guest's_Hirshfeld_moment_μB": 1.77, "highest_filled_level": {"over_the_film's_valence_edge_eV": 2.57, "share_on_the_guest": 0.59}, "film's_strain_energy_eV": 1.42, "atoms_within_3.6_Å_of_the_guest_xyz": "O 1.62 -0.25 -0.88; O -0.22 0.30 1.85; O -0.65 1.56 -1.10; Nb 1.42 1.70 -1.32; O 1.47 2.23 0.73; O -2.34 -1.40 -1.05; O -2.71 0.32 1.21; Nb 0.62 -1.32 2.66; Nb 2.87 -1.39 0.14; Nb -1.85 0.74 2.93; O 1.89 -3.00 -0.26"}, "hops": [{"top_eV": 1.15, "neighbours_at_the_top_Å": "O 1.86, O 1.89, O 2.02", "next_site_eV": 0.58, "neighbours_there_Å": "O 1.98, O 2.01, O 2.02, O 2.11", "guest_moves_Å": 2.9, "film's_largest_move_Å": 0.3, "lesser_sites_passed": 3}, {"top_eV": 0.95, "top_is": "the highest point of a pull or a band, as no saddle converged", "neighbours_at_the_top_Å": "O 2.08, O 2.10, O 2.10, O 2.15, Nb 2.56", "next_site_eV": 0.43, "neighbours_there_Å": "O 1.91, O 1.98, O 2.00, O 2.08", "guest_moves_Å": 1.0, "film's_largest_move_Å": 0.3, "lesser_sites_passed": 3}, {"top_eV": 1.15, "neighbours_at_the_top_Å": "O 2.05, O 2.07, O 2.12, O 2.19", "next_site_eV": 0.77, "neighbours_there_Å": "O 2.03, O 2.03, O 2.04, O 2.13", "guest_moves_Å": 3.6, "film's_largest_move_Å": 0.4, "lesser_sites_passed": 3}, {"top_eV": 1.13, "neighbours_at_the_top_Å": "O 1.95, O 2.03, O 2.08, O 2.13", "next_site_eV": 0.56, "neighbours_there_Å": "O 1.94, O 2.02, O 2.08, O 2.12, O 2.19", "guest_moves_Å": 2.8, "film's_largest_move_Å": 1.3, "lesser_sites_passed": 4}, {"top_eV": 0.96, "neighbours_at_the_top_Å": "O 1.93, O 1.96, O 2.04", "next_site_eV": 0.63, "neighbours_there_Å": "O 2.05, O 2.07, O 2.10, O 2.14, O 2.18", "guest_moves_Å": 1.7, "film's_largest_move_Å": 0.2, "lesser_sites_passed": 1}, {"top_eV": 1.09, "neighbours_at_the_top_Å": "O 2.01, O 2.03, O 2.08, O 2.12, O 2.24, Nb 2.63", "next_site_eV": 0.52, "neighbours_there_Å": "O 2.04, O 2.06, O 2.09, O 2.13, O 2.15, Nb 2.54", "guest_moves_Å": 6.2, "film's_largest_move_Å": 0.3, "lesser_sites_passed": 9}], "film's_bonds_changed_at_the_end": {"broken": {"Nb–O": 2}, "made": {"Nb–O": 1}}, "lasting_change_in_the_film_eV": -0.05}}}, "doubts": ["Some of these results are doubtful; see the notes after them."], "notes_on_the_results": {"doubts": ["At the lowest site in cell 1, in r²SCAN, r²SCAN+rVV10, PBEsol, HSE06 and DD-PBE0, an electron lies in the film, away from the guest.", "At the lowest site in cell 1, the program questions the state or energy in HSE06 and DD-PBE0 (gap_may_close).", "At the highest top in cell 1, in r²SCAN, r²SCAN+rVV10, PBEsol, HSE06 and DD-PBE0, an electron lies in the film, away from the guest.", "At the highest top in cell 1, the state in r²SCAN, r²SCAN+rVV10, PBEsol, HSE06 and DD-PBE0 has a moment of about 3 μB, but the structure was found with 1.", "At the highest top in cell 1, the program questions the state or energy in HSE06 and DD-PBE0 (changed_orbitals).", "At the highest top in cell 1, the program questions the state or energy in HSE06 and DD-PBE0 (gap_may_close).", "At the highest top in cell 2, in r²SCAN, r²SCAN+rVV10, HSE06 and DD-PBE0, much of the spin lies in the film, away from the guest.", "At the highest top in cell 2, the program questions the state or energy in PBEsol (changed_orbitals)."]}, "run_times": ["further relaxations at one charge, in r²SCAN at the searches' cutoff, in our DFT code, 2 runs (106 atoms): 197 to 216 s each on one H100.", "a stretch of the search for hops, in r²SCAN at the searches' cutoff, in our DFT code, 4 runs (106 atoms): 483 to 4,226 s each on one H100.", "searches for saddles and their ends with a learned potential, and not DFT, 2 runs (106 atoms): 207 to 215 s each on one shared H100.", "saddles from proposed paths, in r²SCAN at the searches' cutoff, in our DFT code (106 atoms): 332 s on one H100.", "single points in r²SCAN, with the search for lower states, in our DFT code, 7 runs (105 to 106 atoms): 65 to 1,429 s each on 8 vCPUs (AMD EPYC 9755).", "single points in r²SCAN, then r²SCAN+rVV10, then PBEsol, with the search for lower states, in our DFT code, 6 runs (106 atoms): 241 to 591 s each on 8 vCPUs (AMD EPYC 9755).", "single points in HSE06, then DD-PBE0, with the search for lower states, in our DFT code, 6 runs (106 atoms): 38 to 56 s each on one H100.", "relaxations of the film with the guest taken out, in r²SCAN at the searches' cutoff, in our DFT code, 2 runs (105 atoms): 218 to 321 s each on 4 vCPUs (AMD EPYC 9755)."]}